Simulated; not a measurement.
{"formula": "Pd6GaSb", "space_group": "P4/mmm", "property": "optical response and colour of a metal", "method": {"name": "r²SCAN", "program": "dft", "known_error": "In our tests on 21 metals, its reflectance near 633 nm missed the measured one by 4 percentage points in the median, but by 19 to 28 in copper, TiN and AuAl₂, and in an earlier test by 38 in VN."}, "notes": ["The spectrum is that of independent particles, without local fields or spin–orbit coupling. The free electrons' damping isn't calculated, but taken as 0.1 eV. The transitions between bands are smeared by 0.1 eV, and their lifetimes, which would smooth peaks and dips, are left out.", "A reflectance is a flat surface's at normal incidence, and the colour is that of its mirror reflection in daylight. They and ε are means over polarisations. The film is free-standing and has that mean ε, and the sunlight is AM1.5G. The sphere is far smaller than the wavelength, and a value for a range is a mean over photon energy.", "The lowest plasmon is taken as the first energy at which ε₁ rises through zero with an ε₂ under 2, or under 5 if that zero is sharp."], "values": {"unscreened_plasma_energy_of_free_electrons_eV": 2.1, "least_unscreened_plasma_energy_over_polarisations_eV": 2.02, "polarisation_of_plasmon_and_onset": "none, as they are those of the mean ε", "lowest_plasmon_eV": null, "interband_onset_eV": null, "reflectance_percent": {"450 nm": 65, "550 nm": 66, "633 nm": 65, "650 nm": 65}, "permittivity_at_633_nm": {"ε1": -5.0, "ε2": 38}, "interband_ε2": {"0.5 eV": 39, "0.75 eV": 43, "1 eV": 47, "1.25 eV": 53, "1.5 eV": 46, "2 eV": 36, "3 eV": 13, "5 eV": 5.9}, "plasmonic_quality_−ε1/ε2_at_633_nm": 0.13, "colour_CIELAB": {"L*": 85, "a*": 0, "b*": 1, "C*": 1}, "sunlight_absorbed_by_an_opaque_piece_percent": 36, "daylight_through_a_10_nm_film_percent": 13, "width_of_hyperbolic_range_eV": 0.0, "absorption_of_a_small_sphere_in_water_um2_per_um3": {"400 to 700 nm": 12, "700 to 1350 nm": 2.7}, "mean_interband_ε2_from_800_to_2500_nm": 47}, "structure": {"cell": {"a": 3.96, "c": 7.865}, "sites": [["Pd", "1a", 0, 0, 0], ["Pd", "1b", 0, 0, 0.5], ["Pd", "4i", 0, 0.5, 0.2425], ["Ga", "1c", 0.5, 0.5, 0], ["Sb", "1d", 0.5, 0.5, 0.5]], "relaxed_in": "r²SCAN", "starting_structure": "a calculated one from the Alexandria database"}, "ground_state": {"method": "r²SCAN", "program": "dft", "energy_above_hull_meV_per_atom": 26, "magnetic_order": "none"}, "notes_on_the_results": {"notes": ["The free electrons' plasma energy is 2.10 eV (2.1 across c and 2.0 along c). The mean ε₁ first rises through zero at 0.23 eV, but with an ε₂ of 73 that is too damped to count as a plasmon. The mean ε has no plasmon up to 24 eV.", "Up to 8 eV, the mean ε₂ of the transitions between bands has a local peak of 53 at 1.2 eV. It is already over 1 at 0.3 eV, the lowest energy that is looked at, so no onset is given.", "At 633 nm, depending on the polarisation, it reflects 64% across c and 67% along c, a contrast of 3 points.", "The absorption of a small sphere of it in water has no strong, clear peak between 0.5 and 5 eV, but rises to 76 μm² per μm³ by 5 eV. The sphere's plasmon needs ε₁ near −3.5 and a small ε₂.", "From 1.68 eV to 1.80 eV, ε₁ is negative for one polarisation and positive for another. But to count as hyperbolic it has to be larger in size than ε₂ in both, and no such range is 0.05 eV wide. Within that stretch it comes nearest at 1.78 eV, where ε is −1.3 + 37i across c and 1.8 + 49i along c."]}, "run_times": {"this_property": ["r²SCAN single point with independent-particle optics (8 atoms, 486 k-points, 68 empty bands, k·p interpolation between the k-points): 13 min on 4 vCPUs (AMD EPYC)."]}}